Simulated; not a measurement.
{"formula": "Ca2MnGaO5", "space_group": "Ima2", "property": "band gap", "method": {"name": "HSE06, without phonons or spin–orbit coupling", "program": "dft", "known_error": "In our tests on 44 magnetic insulators of 3d metals, HSE06 missed the measured gap, mostly an edge of absorption, by 0.7 eV on average, and was usually too wide."}, "notes": ["HSE06 can hold up moments and open a false gap in a compound that is really a metal, as many with one d electron or a mixed valence are.", "The remaining notes are on the crystal's structure and ground state.", "r²SCAN+U can choose the wrong magnetic order, or give one to a crystal that really has none."], "caution": "The crystal's structure or ground state is in some doubt; see the notes after the results.", "values": {"band_gap_eV": 0.3, "gap_type": "direct", "valence_top_at": "Γ", "conduction_bottom_at": "Γ", "least_direct_gap_eV": 0.3, "sizes_of_the_largest_moments_within_atomic_spheres_μB": {"Mn": 3.31}}, "structure": {"cell": {"a": 14.937, "b": 5.555, "c": 5.318}, "sites": [["Ca", "8c", 0.1091, 0.0271, 0], ["Mn", "4a", 0, 0, 0.4883], ["Ga", "4b", 0.25, 0.5677, 0.0309], ["O", "4b", 0.25, 0.6229, 0.3835], ["O", "8c", 0.0133, 0.7459, 0.2398], ["O", "8c", 0.1438, 0.072, 0.4514]], "relaxed_in": "r²SCAN+U (U = 1.7 eV on Mn)", "starting_structure": "a calculated one from the Materials Project"}, "ground_state": {"method": "r²SCAN+U", "program": "dft", "energy_above_hull_meV_per_atom": 0, "band_gap_eV": 0.0, "magnetic_order": "ferromagnetic", "kind_of_order_is_decided_in_this_method": false}, "notes_on_the_results": {"notes": ["Both edges belong to the majority spin.", "The remaining notes are on the crystal's structure and ground state.", "The crystal comes out as a metal with its U, which suits insulators: a U favours moments, and an order of charges or orbitals that would open a gap can be missed."]}, "run_times": {"this_property": ["HSE06 single point with band energies, 3 runs (18 atoms, 75 k-points, spin-polarised): from 7.1 min (bands at 4 k-points) to 11 min (bands at 9 k-points) on 16 vCPUs, summing to 26 min.", "PBEsol+U single point, 2 runs (18 atoms, 15 k-points, spin-polarised): 7 to 12 s each on 4 vCPUs (AMD EPYC).", "PBEsol+U search for the lowest filling of the orbitals (18 atoms, 15 k-points, spin-polarised, light settings): 8 s on 4 vCPUs (AMD EPYC).", "Together these used 7.1 vCPU-hours."]}}